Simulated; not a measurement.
{"formula": "MgO", "space_group": "Fm-3m", "property": "the elastic constants, and the bulk, shear and Young's moduli", "method": {"name": "small strains, starting from the crystal as relaxed in r²SCAN+rVV10", "program": "our DFT code", "run_in": "r²SCAN+rVV10", "as_run": ["Our DFT code strained the relaxed crystal, in r²SCAN+rVV10."], "in_general": "The cell is strained slightly along each independent direction, its atoms are relaxed, and the elastic constants are read from the stresses, in the ground state's own method and magnetic order. The moduli are Hill's means for a dense polycrystal at 0 K. They say how a perfect crystal gives at first, and nothing of when it yields or breaks. Our DFT code, VASP or ABINIT gives the forces and stresses, and our own scripts fit the constants to them. Outside our DFT code they also relax the atoms, and they correct VASP's stress for its cutoff."}, "notes": ["Our DFT code strained the relaxed crystal, in r²SCAN+rVV10."], "values": {"bulk_modulus_in_GPa": 170, "shear_modulus_in_GPa": 138, "Young's_modulus_in_GPa": 326}, "structure": {"cell": {"a": 4.195}, "sites": [["Mg", "4a", 0, 0, 0], ["O", "4b", 0.5, 0.5, 0.5]], "relaxed_in": "r²SCAN+rVV10", "starting_structure": "a measured one from the Crystallography Open Database"}, "notes_on_the_results": {"notes": ["Elastic constants in GPa (atoms relaxed under strains of about 1%): C₁₁ = 321, C₁₂ = 94.3, C₄₄ = 157.", "A polycrystal, by Hill's mean: bulk modulus 170 GPa, shear modulus 138 GPa, Young's modulus 326 GPa, Poisson's ratio 0.18."]}, "run_times": {"this_calculation": ["Our DFT code, r²SCAN+rVV10 relaxation in a fixed cell for the elastic constants, 2 runs (2 atoms, 10×10×10 k-mesh, 1 step): 2 s each on 4 vCPUs (Intel Xeon)."]}}